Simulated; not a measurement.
{"formula": "InPuBr4", "space_group": "C2/c", "property": "relaxed structure and formation energy", "method": {"name": "r²SCAN+U (U = 1 eV on Pu)", "program": "dft", "known_error": "On 18 oxides and halides of Np and Pu in our tests, each left out of the fit of its elements' energies, it missed measured formation enthalpies by 0.04 eV per atom on average, but, partly against estimated enthalpies, it put some halides 0.05 to 0.27 too low."}, "notes": ["A learned potential took the relaxation's first steps, and DFT finished it. No distortion of lower symmetry was looked for, except any that an order of spins or orbitals brings, so the crystal may be unstable against one.", "The values with spin–orbit coupling rest on a further run, with no atom moved and the spins started along c. All the others leave it out.", "The hull is built from a list of measured and predicted phases of these elements, in the same method. Most of those were relaxed by a learned potential and then loosely by DFT, which in a few left the potential's cell as it was.", "The energies of the metals with a U, and of O₂, F₂ and Cl₂, each have a shift that is fitted to measured formation enthalpies.", "The density takes Pu's mass number as 244.", "A label such as Br1 counts that element's sites, in the structure's order.", "Our list of phases has no other structure of this formula, so none was compared.", "The moments on plutonium are the spins alone, without the orbital moment, which opposes the spin and is usually as large or larger. The real moments on plutonium, and their order, may be quite different, or they may vanish. With five 5f electrons plutonium's real moment is about 1 μB at most, and with six it is zero, so a larger spin here doesn't mean a larger real moment.", "Plutonium has no stable isotope, so this crystal is radioactive.", "The formation energy isn't corrected for spin–orbit coupling.", "In our tests on NpO₂ and PuO₂, the gap in r²SCAN+U was 0.9 to 1.4 eV too narrow (against the measured gaps in McCleskey et al., J. Appl. Phys. 113, 013515, 2013).", "r²SCAN+U can choose the wrong magnetic order, or give one to a crystal that really has none."], "caution": "Some of these results are doubtful; see the notes after them.", "structure": {"cell": {"a": 9.932, "b": 15.458, "c": 7.278, "beta": 126.25}, "sites": [["In", "4e", 0, 0.1504, 0.25], ["Pu", "4e", 0, 0.5863, 0.25], ["Br", "8f", 0.1603, 0.2839, 0.6702], ["Br", "8f", 0.2187, 0.463, 0.2301]], "relaxed_in": "r²SCAN+U (U = 1 eV on Pu)", "before_relaxation": {"source": "a calculated one from the Alexandria database", "space_group": "C2/c", "cell": {"a": 10.07, "b": 15.619, "c": 7.254, "beta": 125.63}, "sites": [["In", "4e", 0, 0.1597, 0.25], ["Pu", "4e", 0, 0.5793, 0.25], ["Br", "8f", 0.1583, 0.2907, 0.6723], ["Br", "8f", 0.2154, 0.4594, 0.229]]}}, "values": {"formation_energy_eV_per_atom": -1.56, "energy_above_hull_meV_per_atom": 17, "band_gap_eV": 1.48, "gap_is_direct": false, "least_direct_gap_eV": 1.54, "density_g_per_cm3": 5.0, "volume_Å3_per_atom": 37.55, "magnetic_order": "ferromagnetic", "kind_of_order_is_decided_in_this_method": false, "net_moment_μB_per_formula_unit": 5.0, "band_gap_with_spin_orbit_eV": 1.61, "dimensions_of_bonding": 3, "is_polar": false, "nearest_neighbours_Å": {"Pu–Br": 2.83, "In–Br": 3.22}, "neighbours": {"In": "6 Br (2 at 3.22, 2 at 3.23 and 2 at 3.56 Å) [2 more Br at 3.97 Å]", "Pu": "6 Br (2 at 2.83, 2 at 2.92 and 2 at 2.96 Å) [PuBr₆ octahedron, angles 80 to 109°]", "Br1": "1 Pu at 2.83 Å and 2 In at 3.22 and 3.23 Å", "Br2": "2 Pu at 2.92 and 2.96 Å (100° apart) and 1 In at 3.56 Å"}, "lowest_mixture_of_other_formulas": [{"formula": "PuBr3", "space_group": "C2/m", "share_of_atoms": 0.667, "formation_energy_eV_per_atom": -1.983, "structure_is_from": "the Materials Project"}, {"formula": "InBr", "space_group": "Cmcm", "share_of_atoms": 0.333, "formation_energy_eV_per_atom": -0.765, "structure_is_from": "the Materials Project"}], "energy_above_that_mixture_meV_per_atom": 17}, "notes_on_the_results": {"notes": ["The lowest orders that were compared lie within 1 meV per magnetic atom of each other, so in this method the crystal would order only below about 10 K, if at all, unless other pairs of spins couple more strongly.", "Through its 6 Br, In shares edges with 2 In, and corners with 8 Pu. Through its 6 Br, Pu shares edges with 2 Pu, and corners with 8 In.", "The formation energy is relative to tetragonal In, Pu's fitted energy and solid Br₂.", "The magnetic order is undecided, since the lowest states are too close to rank with confidence.", "The gap depends on the order: in r²SCAN+U and on the same k-points, another state, with opposed spins and no net moment, has a gap that is 0.15 eV wider.", "Occupations of the f shells' natural orbitals, out of 1 for each spin, with U = 1 eV on Pu: Pu, majority 1.00, 0.99 × 4, 0.08, 0.07 and minority 0.04 × 2, 0.02 × 2, 0.01 × 2, 0.00. These 5f orbitals are found without spin–orbit coupling, which would mix them, so the real states are combinations of them.", "The electrons with a U may settle in several states, and this is the lowest that a search found in this cell.", "The band gap is indirect, from a point near k = (0.52, 0.04, −0.46) to Γ. Both edges of the gap belong to the majority spin. The least direct gap within one spin lies at a point near k = (0.52, 0.13, −0.39). Here k is in the reciprocal axes of the conventional cell."]}, "run_times": {"relaxation_and_ground_state": ["The learned potential PET-OMat, first guess at the structure, which DFT may not use (12 atoms): 9 s on 4 vCPUs (Intel Xeon).", "r²SCAN+U single point, 9 runs (spin-polarised): from 23 s (12 atoms, 12 k-points, light settings) to 1.7 min (12 atoms, 24 k-points) on 4 vCPUs (Intel Xeon), summing to 8.0 min.", "r²SCAN+U single point, 5 runs (24 atoms, 8 k-points, spin-polarised, light settings): 16 to 24 s each on 16 vCPUs (Intel Xeon), summing to 1.7 min.", "r²SCAN+U search for the lowest filling of the orbitals, 2 runs (12 atoms, 6 k-points, spin-polarised, light settings): 28 to 45 s each on 4 vCPUs (Intel Xeon).", "r²SCAN+U relaxation, 3 runs (12 atoms, spin-polarised): from 2.5 min (90 k-points, 2 steps) to 3.5 min (24 k-points, 14 steps) on 16 vCPUs (Intel Xeon), summing to 9.1 min.", "r²SCAN+U single point with band energies, 4 runs (12 atoms, 90 k-points, spin-polarised): from 52 s (bands at 30 k-points) to 97 s (bands at 67 k-points) on 16 vCPUs (Intel Xeon), summing to 5.4 min.", "r²SCAN+U single point with band energies (12 atoms, 16 k-points, bands at 13 k-points, spin-polarised): 92 s on 4 vCPUs (Intel Xeon).", "r²SCAN+U+SOC single point with band energies, 2 runs (12 atoms, 16 k-points): 3.5 min (bands at 13 k-points) and 28 min (with a search for the band edges over many further k-points) on 16 vCPUs (Intel Xeon).", "Together these used 13 vCPU-hours."]}}